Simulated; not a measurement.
{"formula": "LiSbO3", "space_group": "Pnna", "property": "band gap under pressure", "method": {"name": "r²SCAN, from cells of slightly less and more volume with the shape and atoms relaxed, at 0 K", "program": "dft", "known_error": "In our tests of r²SCAN on nine mostly stiff crystals without moments, the gap's dE/d ln V was on average 1.0 eV from the measured one and its dE/dP 7 meV per GPa, though a soft crystal's error per GPa can be many times that."}, "notes": ["The slopes leave out spin–orbit coupling, which can change them.", "The remaining notes are on the crystal's structure and ground state.", "The gap in r²SCAN is typically 20 to 30% too narrow, by our tests."], "structure": {"cell": {"a": 5.197, "b": 4.892, "c": 8.522}, "sites": [["Li", "4c", 0.25, 0, 0.1919], ["Sb", "4c", 0.25, 0, 0.5948], ["O", "4d", 0.5915, 0.25, 0.25], ["O", "8e", 0.0752, 0.2071, 0.4192]], "relaxed_in": "r²SCAN", "starting_structure": "a measured one from the Crystallography Open Database"}, "values": {"gap_slope_with_pressure_meV_per_GPa": 57.8, "gap_slope_with_log_volume_eV": -6.37, "least_direct_gap_slope_with_log_volume_eV": -6.37, "hydrostatic_bulk_modulus_GPa": 110}, "ground_state": {"method": "r²SCAN", "program": "dft", "energy_above_hull_meV_per_atom": 0, "band_gap_eV": 3.18, "band_gap_with_spin_orbit_eV": 3.19, "magnetic_order": "none"}, "notes_on_the_results": {"notes": ["With 2% less and more volume (steps of 0.02 in ln V), and the shape and atoms relaxed, the pressure changes by +2.29 and −2.12 GPa, which is a bulk modulus of 110 GPa. Each 1% of volume changes a by 0.23%, b by 0.57% and c by 0.20%.", "The r²SCAN gap changes by +128 meV when squeezed and by −127 meV when stretched, so dE/d ln V is −6.37 eV and dE/dP is 57.8 meV per GPa.", "The gap stays direct, so the least direct gap has nearly the same slope."]}, "run_times": {"this_property": ["r²SCAN relaxation in a fixed cell, 6 runs (20 atoms, 180 k-points): from 9 s (3 steps) to 25 s (5 steps) on 16 vCPUs (AMD EPYC), summing to 96 s.", "r²SCAN single point with band energies, 3 runs (20 atoms, 48 k-points, bands at 54 k-points): 7 to 10 s each on 16 vCPUs (AMD EPYC), summing to 25 s.", "Together these used 32 vCPU-minutes."]}}